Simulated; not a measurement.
{"material": "amorphous SiO₂/largely crystalline HfO₂ with an oxide layer of Li, at 10.9×10¹⁴ cations/cm²", "family": "thinner and thicker dipole layers between amorphous silica and largely crystalline hafnia", "design": {"dopant": "Li", "codopant": null, "share": 50, "cations": 12}, "added_cations_1e14_per_cm2": {"Li": 10.88}, "method": "Learned potentials made this structure. NEP89 quenched the two films, and PET-MAD relaxed them, and then, with every mass set to 25 u, melted the middle of the stack at 5000 K, held it at 3200 K for 4.5 ps, cooled it to 1400 K in 9 ps and then to 100 K, and relaxed it. r²SCAN at 500 eV (PAW, Γ point, dipole correction) then relaxed it for up to 12 steps, towards 0.12 eV/Å. Atoms tagged 0 stayed where the potentials put them, and those tagged 2 moved as one body. The undoped stacks' and crystalline oxides' values were calculated beforehand in the DFT code, with the same PAW files. A threshold shift is the vacuum step of a blank, which is the same stack with a layer of HfO₂, less this stack's. The blank's layer has as many cations as this one. What HSE06 adds to the blank is taken from a blank with eight. No cell was tested for whether bonds still join the silica to the hafnia.", "check_against_measurements": "At this dose the method failed its check. With La, Al and Y, mean shifts from the blank were 0.37 V off, where predicting no shift gives 0.29, though the three came out in the measured order. From the stack with no layer, which wasn't the check's zero, they were 0.20 V off. The measured values were interpolated or scaled from other doses, and the other elements and quantities are unchecked at this one. No measured shift was compared for Li.", "limits": "There is no silicon channel, gate metal or fixed charge, and the layer was put at the interface by hand. The potentials have no explicit long-range electrostatics. PET-MAD's energies favour large dipoles more than r²SCAN's do, so it probably exaggerates differences between layers. The slab's free faces can set its gap. The melt's height is fixed by an assumed volume for each oxide, which the added thickness mostly repeats.", "note": "This is one small glass. Its step scatters from glass to glass by 0.6 to 1.2 V, depending on the layer, so only the mean of many is a prediction. A state's shares are as the DFT code divides it among the atoms, and another division would give other shares.", "zero_of_the_shifts": "The blank only adds HfO₂ to HfO₂, which should shift nothing, yet its vacuum step lies 0.41 ± 0.05 V from that of the stack with no layer, for an unknown cause. So the zero of these shifts is unsure by about that much, and those from the blank were mostly more negative than the measured ones.", "threshold_shift_of_all_cells_V": {"mean": -1.073, "standard_error": 0.085, "cells": 125, "mean_from_the_stack_with_no_layer": -0.671}, "r2SCAN": {"vacuum_step_hafnia_less_silica_eV": 1.38, "slab_gap_eV": 2.865, "highest_filled_state_shares": {"Si": 0.0, "O": 0.95, "Hf": 0.05, "Li": 0.0}, "lowest_empty_state_shares": {"Si": 0.31, "O": 0.65, "Hf": 0.0, "Li": 0.04}, "threshold_shift_V": -3.104, "largest_force_left_eV_per_angstrom": 0.089, "dopants": {"Li": {"effective_coordination_number": 3.23, "oxygen_bond_angstrom": 1.961, "share_of_its_oxygens_on_Si": 0.65, "share_of_its_oxygens_on_Hf": 0.56}}, "Si_O_Si_bridges": 41, "oxygens_on_one_Si": 14, "O_O_bonds": 0}, "structure_from_the_learned_potentials": {"cell_angstrom": [10.5, 10.5, 28.0], "elements": "Si Si O O Si O O Si O Si Si Si O O O O Si Si O O O O Si O O O O O Si O Si O O O O O Si O Si O Si O O O O O O O O O Si O Si Si Si Si O Si O O O O O Si Si O O O O O O Si O O O O O O Hf O O O O O Hf O O Hf O Hf O O Hf O O O Hf Hf O Hf Hf O O Hf O O O O Hf Hf O Hf Hf Hf O O O O Hf O O O O O O O Hf O Hf Hf O O Hf O O O O Hf Hf Hf O Hf O O Li Li Li Li Li O O O Li O O Li Li Li Li O Li Li", "tags": "100111101110010111010010101001011010100111000111111010001110000100111010112212212112222221111121121222211212222121211112221111112122212121211122111111111111111111", "positions_angstrom": [[7.468, 3.73, 15.758], [10.06, 7.42, 6.33], [2.42, 7.739, 7.468], [3.687, 7.838, 9.719], [6.889, 9.765, 13.69], [0.872, 3.347, 9.681], [6.689, 4.828, 10.447], [6.4, 3.985, 6.876], [1.31, 0.132, 13.229], [4.161, 5.793, 13.265], [5.122, 0.928, 11.803], [7.18, 6.887, 6.023], [9.618, 8.591, 7.381], [9.544, 8.434, 14.168], [2.889, 2.609, 8.392], [0.329, 9.323, 9.588], [10.28, 3.462, 10.937], [8.036, 4.64, 9.538], [6.654, 5.325, 5.933], [10.427, 4.99, 11.559], [2.307, 5.9, 5.672], [6.117, 7.909, 5.293], [5.455, 3.995, 11.107], [0.992, 3.598, 6.866], [4.177, 4.063, 10.055], [8.722, 7.001, 5.464], [9.449, 7.53, 11.619], [6.251, 1.048, 8.44], [8.091, 9.01, 7.746], [5.077, 4.705, 12.458], [3.432, 8.661, 8.318], [1.79, 0.703, 10.554], [8.492, 6.218, 13.832], [0.709, 1.144, 8.313], [8.845, 3.398, 10.15], [4.889, 4.062, 7.445], [10.206, 6.387, 10.749], [2.571, 5.163, 8.147], [4.986, 8.916, 5.918], [1.22, 6.915, 10.423], [1.333, 10.43, 9.176], [7.342, 8.529, 12.714], [0.806, 8.001, 5.426], [0.138, 6.085, 7.09], [6.625, 2.439, 6.295], [5.713, 0.192, 13.075], [3.546, 1.08, 12.087], [8.086, 5.053, 16.412], [10.341, 2.491, 12.171], [9.057, 5.946, 9.599], [2.631, 7.518, 11.004], [2.778, 10.134, 8.311], [8.682, 7.648, 13.074], [1.266, 2.675, 8.201], [3.678, 4.028, 8.512], [6.469, 0.862, 6.815], [3.213, 6.446, 12.054], [2.237, 0.029, 11.986], [7.597, 2.477, 16.873], [7.447, 4.266, 8.075], [7.717, 10.283, 6.759], [4.834, 8.659, 7.524], [3.55, 8.438, 5.231], [6.877, 0.288, 9.775], [1.484, 5.181, 6.921], [7.299, 7.582, 7.509], [3.299, 4.922, 14.339], [7.486, 9.302, 9.222], [8.037, 0.745, 10.717], [5.354, 0.035, 5.89], [5.46, 10.454, 10.533], [2.321, 7.546, 5.853], [6.246, 9.236, 15.058], [10.179, 1.018, 18.524], [3.698, 4.482, 22.718], [6.144, 7.977, 22.766], [5.612, 10.207, 18.092], [6.463, 6.225, 20.953], [7.58, 0.977, 21.233], [2.04, 10.373, 16.584], [3.742, 6.222, 20.757], [1.016, 7.797, 15.546], [2.776, 7.857, 19.039], [8.997, 9.724, 20.757], [7.581, 4.476, 21.24], [8.951, 7.977, 22.714], [3.697, 0.978, 22.709], [2.332, 7.974, 21.235], [6.139, 0.972, 22.758], [1.018, 4.88, 17.384], [2.58, 6.269, 16.968], [0.22, 8.852, 18.062], [9.107, 9.77, 18.633], [7.904, 7.466, 16.504], [8.945, 0.979, 22.71], [5.711, 2.414, 11.419], [9.672, 6.862, 15.617], [10.245, 6.225, 22.342], [0.308, 5.206, 15.406], [2.332, 4.476, 21.24], [4.997, 9.723, 22.337], [6.462, 2.727, 20.951], [1.217, 9.726, 20.955], [3.982, 0.363, 17.171], [10.489, 1.277, 15.577], [6.142, 4.472, 22.769], [2.117, 3.286, 16.531], [8.991, 2.73, 20.757], [4.994, 6.223, 22.345], [2.329, 0.977, 21.238], [3.742, 2.733, 20.759], [8.014, 6.229, 18.208], [7.583, 7.974, 21.239], [4.1, 3.734, 15.907], [1.213, 6.224, 20.948], [7.768, 0.932, 19.216], [7.78, 8.138, 19.043], [9.99, 6.245, 17.73], [8.678, 2.617, 18.694], [8.949, 4.482, 22.715], [3.745, 9.722, 20.753], [1.212, 2.725, 20.948], [4.524, 4.346, 17.706], [4.077, 8.844, 16.55], [5.69, 6.935, 18.01], [10.357, 3.328, 17.838], [1.137, 1.614, 17.283], [8.135, 10.1, 16.86], [10.244, 9.724, 22.344], [3.857, 6.106, 18.571], [0.894, 7.973, 22.765], [0.888, 0.977, 22.767], [4.994, 2.725, 22.344], [2.302, 4.676, 19.087], [0.892, 4.473, 22.765], [7.736, 4.411, 19.098], [3.701, 7.976, 22.708], [1.956, 8.391, 17.209], [10.243, 2.726, 22.342], [6.304, 8.671, 17.023], [4.43, 1.786, 15.933], [8.578, 1.104, 15.593], [6.468, 9.724, 20.945], [8.991, 6.227, 20.757], [0.586, 1.707, 13.74], [8.598, 1.579, 12.291], [2.666, 2.379, 10.587], [9.332, 9.638, 10.619], [5.124, 9.411, 19.601], [2.798, 1.314, 18.554], [2.619, 8.961, 11.734], [8.374, 3.022, 14.597], [9.635, 4.402, 13.955], [6.0, 4.117, 15.222], [5.034, 6.878, 14.004], [1.962, 6.128, 15.052], [3.541, 3.085, 18.904], [0.633, 9.445, 14.509], [6.629, 6.074, 14.714], [8.122, 0.316, 13.831], [4.505, 8.451, 14.738], [5.987, 7.93, 9.168]]}, "structure_after_r2SCAN": {"cell_angstrom": [10.5, 10.5, 28.0], "elements": "Si Si O O Si O O Si O Si Si Si O O O O Si Si O O O O Si O O O O O Si O Si O O O O O Si O Si O Si O O O O O O O O O Si O Si Si Si Si O Si O O O O O Si Si O O O O O O Si O O O O O O Hf O O O O O Hf O O Hf O Hf O O Hf O O O Hf Hf O Hf Hf O O Hf O O O O Hf Hf O Hf Hf Hf O O O O Hf O O O O O O O Hf O Hf Hf O O Hf O O O O Hf Hf Hf O Hf O O Li Li Li Li Li O O O Li O O Li Li Li Li O Li Li", "tags": "100111101110010111010010101001011010100111000111111010001110000100111010112212212112222221111121121222211212222121211112221111112122212121211122111111111111111111", "positions_angstrom": [[7.727, 4.362, 15.843], [10.06, 7.42, 6.33], [2.42, 7.739, 7.468], [3.709, 7.894, 9.73], [7.136, 10.115, 13.738], [0.854, 3.419, 9.624], [6.672, 4.965, 10.395], [6.4, 3.985, 6.876], [1.464, 0.374, 13.255], [4.258, 6.068, 13.194], [5.24, 1.057, 11.824], [7.18, 6.887, 6.023], [9.618, 8.591, 7.381], [9.86, 8.736, 14.008], [2.889, 2.609, 8.392], [0.347, 9.35, 9.581], [10.305, 3.567, 10.912], [8.034, 4.721, 9.525], [6.654, 5.325, 5.933], [10.448, 5.098, 11.515], [2.307, 5.9, 5.672], [6.117, 7.909, 5.293], [5.468, 4.117, 11.099], [0.992, 3.598, 6.866], [4.182, 4.112, 10.045], [8.722, 7.001, 5.464], [9.483, 7.655, 11.532], [6.251, 1.048, 8.44], [8.091, 9.01, 7.746], [5.079, 4.852, 12.434], [3.432, 8.661, 8.318], [1.826, 0.759, 10.541], [8.593, 6.607, 13.871], [0.709, 1.144, 8.313], [8.838, 3.504, 10.185], [4.889, 4.062, 7.445], [10.215, 6.482, 10.693], [2.571, 5.163, 8.147], [4.986, 8.916, 5.918], [1.231, 6.987, 10.346], [1.356, 10.457, 9.19], [7.624, 8.967, 12.661], [0.806, 8.001, 5.426], [0.138, 6.085, 7.09], [6.625, 2.439, 6.295], [5.865, 0.449, 13.139], [3.65, 1.142, 12.013], [8.422, 5.646, 16.501], [10.469, 2.562, 12.099], [9.058, 6.024, 9.552], [2.606, 7.602, 10.988], [2.778, 10.134, 8.311], [8.871, 7.96, 13.038], [1.266, 2.675, 8.201], [3.678, 4.028, 8.512], [6.469, 0.862, 6.815], [3.184, 6.521, 12.006], [2.311, 0.13, 11.984], [7.842, 3.099, 16.936], [7.447, 4.266, 8.075], [7.717, 10.283, 6.759], [4.834, 8.659, 7.524], [3.55, 8.438, 5.231], [6.958, 0.335, 9.766], [1.484, 5.181, 6.921], [7.299, 7.582, 7.509], [3.494, 5.376, 14.428], [7.501, 9.322, 9.221], [8.177, 0.83, 10.604], [5.354, 0.035, 5.89], [5.598, 10.517, 10.609], [2.321, 7.546, 5.853], [6.567, 9.43, 15.055], [10.436, 1.63, 18.598], [3.975, 5.122, 22.774], [6.42, 8.616, 22.822], [5.862, 10.795, 18.05], [6.74, 6.864, 21.009], [7.857, 1.616, 21.289], [2.276, 10.924, 16.579], [4.019, 6.861, 20.813], [1.177, 8.328, 15.661], [3.029, 8.451, 19.07], [9.274, 10.364, 20.812], [7.857, 5.115, 21.295], [9.228, 8.616, 22.77], [3.974, 1.617, 22.764], [2.608, 8.613, 21.291], [6.415, 1.611, 22.814], [1.326, 5.428, 17.441], [2.863, 6.85, 16.999], [0.466, 9.495, 18.155], [9.333, 10.406, 18.683], [8.284, 8.087, 16.655], [9.221, 1.618, 22.766], [5.782, 2.545, 11.384], [9.885, 7.325, 15.654], [10.522, 6.864, 22.398], [0.565, 5.714, 15.429], [2.608, 5.115, 21.296], [5.273, 10.362, 22.393], [6.739, 3.366, 21.007], [1.494, 10.364, 21.011], [4.225, 0.904, 17.124], [10.677, 1.816, 15.606], [6.419, 5.111, 22.825], [2.399, 3.816, 16.587], [9.267, 3.369, 20.813], [5.271, 6.862, 22.401], [2.605, 1.616, 21.294], [4.018, 3.372, 20.815], [8.404, 6.85, 18.345], [7.86, 8.614, 21.295], [4.369, 4.259, 16.001], [1.489, 6.863, 21.004], [8.016, 1.566, 19.259], [8.024, 8.766, 19.108], [10.342, 6.806, 17.799], [8.95, 3.243, 18.754], [9.226, 5.122, 22.771], [4.021, 10.362, 20.809], [1.488, 3.364, 21.004], [4.775, 4.896, 17.782], [4.344, 9.383, 16.527], [5.958, 7.484, 18.041], [10.635, 3.901, 17.859], [1.375, 2.155, 17.319], [8.362, 10.722, 16.882], [10.52, 10.363, 22.4], [4.122, 6.707, 18.629], [1.17, 8.612, 22.821], [1.164, 1.616, 22.823], [5.27, 3.364, 22.4], [2.565, 5.286, 19.138], [1.168, 5.112, 22.821], [8.037, 5.038, 19.165], [3.977, 8.615, 22.763], [2.164, 8.963, 17.28], [10.519, 3.365, 22.398], [6.564, 9.182, 17.108], [4.748, 2.327, 15.902], [8.762, 1.701, 15.618], [6.744, 10.363, 21.001], [9.267, 6.866, 20.813], [0.766, 1.978, 13.748], [8.799, 1.624, 12.194], [2.686, 2.442, 10.636], [9.362, 9.661, 10.618], [5.441, 10.352, 19.685], [3.08, 1.874, 18.532], [2.581, 9.043, 11.719], [8.562, 3.61, 14.648], [9.86, 4.885, 14.092], [6.257, 4.781, 15.308], [5.172, 7.269, 13.66], [2.194, 6.686, 15.129], [3.801, 3.654, 18.962], [0.783, 9.837, 14.599], [6.721, 6.514, 14.487], [8.281, 0.755, 13.895], [4.786, 8.733, 14.78], [5.941, 8.029, 9.466]]}, "run_times": ["melt and quench of 2 cells with the learned potential PET-MAD, 64 runs (162 atoms): 2,382 to 5,534 s each on 4 vCPUs (AMD EPYC, Intel Xeon).", "r²SCAN relaxation, 125 runs (162 atoms): 84 to 815 s each on 16 vCPUs (AMD EPYC, Intel Xeon).", "HSE06 single point, 4 runs (162 atoms): 413 to 590 s each on 16 vCPUs (AMD EPYC)."]}